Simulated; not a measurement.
{"formula": "ZrWMo", "space_group": "Imma", "property": "orbital make-up of the electronic states", "method": {"name": "r²SCAN, with Löwdin's projections of the states", "program": "our DFT code", "known_error": "In our tests on 61 crystals, our DFT code and VASP agreed within 0.05 eV on a centre and 1 point on a share nine times in ten, but another choice of orbitals often changes a share by 10 to 60% of itself, and typically moves a centre by 0.1 eV, or by 0.3 for an early metal's d and 0.7 for a metal's p."}, "notes": ["Our DFT code projects the states on free atoms' orbitals, made orthogonal by Löwdin's method, and our own script averages over energy, so counts and shares are approximate.", "A shell's centre is the mean energy of the middle 80% of its filled states, over all its element's atoms, and its marks are the means around their 10% and 90% points. Its count includes its share of the bonds, so a formally empty shell has one too.", "Energies are from the Fermi level, and states are counted down to −17 eV. A shell may have gaps between its marks, so its centre is a mean and needn't be a level. Weight in a distant band can pull a mark far out, and the centre too.", "Densities of states are of both spins, and are converged to about 5%, except beside narrow peaks and in dips. Those at the Fermi level are averaged over about 0.1 eV, so beside a steep edge they take in its tail.", "The rest of the states lies in shells that aren't named, such as most elements' outer s, or in no orbital, as between the atoms. Most metals' empty p shells aren't projected on, so their neighbours' counts and shares take in part of that weight.", "These states are calculated without spin–orbit coupling, which would split W 5d."], "structure": {"cell": {"a": 5.362, "b": 5.405, "c": 7.611}, "sites": [["Zr", "4e", 0, 0.25, 0.625], ["W", "4a", 0, 0, 0], ["Mo", "4c", 0.25, 0.25, 0.25]], "relaxed_in": "r²SCAN", "starting_structure": "a calculated one from the Materials Project"}, "values": {"filled_shells": {"Zr 4d": {"electrons_per_atom": 2.9, "centre_eV": -1.7, "lower_mark_eV": -3.8, "upper_mark_eV": -0.5}, "W 5d": {"electrons_per_atom": 4.9, "centre_eV": -2.27, "lower_mark_eV": -4.0, "upper_mark_eV": -0.8}, "Mo 4d": {"electrons_per_atom": 5.3, "centre_eV": -2.28, "lower_mark_eV": -4.1, "upper_mark_eV": -0.8}}, "states_at_the_fermi_level_per_eV_per_atom": 0.46, "mean_states_per_eV_per_atom_in_ranges_from_the_fermi_level": {"−1.5 to 0 eV": 1.18, "−0.3 to 0 eV": 0.5, "0 to 0.3 eV": 0.43, "0 to 1.5 eV": 0.81}, "shares_at_the_fermi_level_percent": {"Zr 4d": 30, "Mo 4d": 27, "W 5d": 27, "the rest": 15}, "states_at_the_fermi_level_per_eV_per_atom_of_its_element": {"Zr 4d": 0.42, "W 5d": 0.37, "Mo 4d": 0.38}}, "ground_state": {"method": "r²SCAN", "program": "our DFT code", "energy_above_hull_meV_per_atom": 4, "magnetic_order": "none"}, "notes_on_the_results": {"notes": ["Within 1.5 eV of the Fermi level the density of states, per eV and atom and averaged over about 0.1 eV, is highest (1.70) at −0.85 eV. It stays above half of that from −2.63 to −0.53 eV, which reaches beyond those 1.5 eV. Within 1.5 eV of the Fermi level it is lowest (0.41) at +0.25 eV."]}, "run_times": {"this_property": ["Our DFT code, r²SCAN single point with density of states (6 atoms, 9×9×9 k-mesh, 17×17×17 k-mesh for the density of states): 27 s on 16 vCPUs (AMD EPYC)."]}}